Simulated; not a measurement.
{"property": "adsorption energy", "adsorbate": "SiMe3F", "adsorbate_name": "fluorotrimethylsilane", "adsorbate_formula": "C3H9FSi", "surface": "bare monoclinic HfO₂(-111)", "series": ["Adsorption of trimethylsilyl compounds, Me3SiX, on bare monoclinic HfO₂(-111), changing the group X", "Adsorption of SiMe3F on bare oxides, changing the oxide", "Adsorption of SiMe3F on monoclinic HfO₂(-111), changing how the surface is ended"], "definition": "The energy of the slab with one adsorbate, less those of the relaxed clean slab and the free adsorbate, so that a negative one means binding. It has no zero-point, thermal or spin–orbit term.", "method": "Plane-wave PAW DFT, with a dipole correction and Gaussian smearing of 0.01 eV, extrapolated to none. r²SCAN+rVV10 relaxed the slabs at a cutoff of 570 eV with the Γ point. rev-vdW-DF2, RPBE-D3, HSE06-D3 and ωB97M-V are self-consistent single points on those structures, at 510 eV (570 for ωB97M-V). D3 is the dftd3 library's, with zero damping for RPBE and Becke–Johnson damping for HSE06. The free adsorbate is in a box, at Γ, relaxed from a conformer that the learned potential OrbMol chose. The DFT code's cutoffs are the middle of a smooth edge, and its single points have its search for lower electronic states. The slab's runs have no spin, and that with the adsorbate was tested for a magnetic state.", "slab": "The slab was cut from the bulk crystal, with 3 trilayers, of which the lowest is held. Its back is bare and relaxed. Its cell has 72 O and 36 Hf, and one adsorbate on one side, which is 0.76 per nm².", "search": "The learned potential PET-MAD with D3 and another learned potential proposed poses from 240 starts and 48 further moves. DFT took a few steps in 13 trials, and went on to relax 6. The search was for the whole molecule, and didn't look for its reactions, whose products may lie much lower. Starts were put in contact, so a barrier may lie between the gas and a structure here.", "known_errors": "Against 25 measured energies of small molecules on bare MgO, TiO₂ and ZnO, r²SCAN+rVV10 passed our check. It missed them by 0.12 eV on average (20% of their mean), always binding too strongly, and changes between like cases by 0.08 eV (23%). The other methods' errors in the energies were 9% in rev-vdW-DF2, 17% in RPBE-D3, 24% in HSE06-D3 and 19% in ωB97M-V. None of those adsorbates had F or Si, so this case counts as unchecked. In 76 adsorptions of molecules on silicon and, less often, its oxide and nitride, mostly weak ones, the mean differences from our values corrected to CCSD(T) were 8% (0.05 eV) for r²SCAN+rVV10, 10% for rev-vdW-DF2, 12% for ωB97M-V, 15% for RPBE-D3 and 17% for HSE06-D3. In 70 random cases, two searches that were at least as thorough as this one differed by over 0.05 eV in five (by up to 1.2 eV, or about 50%), and in a sixth only one of them found a minimum with the molecule whole. So a lower structure is missed in a few per cent or more. In 25 cases, 1.3 to 2 times the area moved the energy by 0.02 eV on average (1%), and 0.19 at most. In 27 cases on nine crystalline faces, a slab half as thick again moved it by 0.01 eV on average (1%) and 0.08 at most, but on rutile TiO₂(110) the thickness moved it by up to 0.3 eV (12%).", "adsorption_energy_eV": {"r²SCAN+rVV10": -1.11, "rev-vdW-DF2": -0.88, "RPBE-D3": -0.79, "HSE06-D3": -1.16, "ωB97M-V": -1.16}, "agreement": "The 5 functionals agree on the sign. They span 0.37 eV, or 33% of r²SCAN+rVV10's value.", "lower_product_from_another_start": {"about": "So in r²SCAN+rVV10 the whole adsorbate is at best metastable. The barrier to this wasn't calculated and may be high, and other products may lie lower.", "binding": "It is split into C3H9Si (bonded to the surface's O) and F (bonded to the surface's Hf). Within the adsorbate 1 Si–F bond opened.", "energy_from_the_same_zero_eV": {"r²SCAN+rVV10": -2.2, "rev-vdW-DF2": -1.84, "RPBE-D3": -1.7, "HSE06-D3": -2.24, "ωB97M-V": -2.33}}, "log10_of_the_desorption_rate_per_s": {"about": "Only an estimate, which takes the binding energy for the barrier. Its prefactor of 1e16 per second is assumed, and could be off by two or three powers of ten. Each 0.1 eV of error in the energy is about another, and r²SCAN+rVV10 mostly binds too strongly, so the true rate is probably higher, and may lie outside the range. A reaction may come first.", "150 °C": {"r²SCAN+rVV10": 3, "range_over_the_functionals": [2, 7]}, "300 °C": {"r²SCAN+rVV10": 6, "range_over_the_functionals": [6, 9]}}, "in_r²SCAN+rVV10": {"geometry": {"about": "A bond here is a distance within 0.4 Å of the sum of two covalent radii, or 0.3 Å with H.", "binding": "Its F is bonded to 1 Hf of the surface.", "bonds_to_the_surface": {"adsorbate F (which had bonds to 1 Si) to surface Hf (which had bonds to 6 O)": {"ang": [2.29], "bond_index_ICOBI": [0.23]}}, "height_of_its_lowest_F_over_the_outermost_O_ang": 0.78, "its_most_changed_bonds_free_and_adsorbed_ang": {"Si–F": [[1.61, 1.667]], "Si–C": [[1.857, 1.845], [1.857, 1.847], [1.857, 1.851]]}, "largest_move_in_the_slab_but_for_H_ang": {"O": 0.24}, "shortest_distance_to_its_periodic_images_ang": 7.67}, "parts_of_the_energy_eV": {"straining_the_slab": 0.19, "straining_the_adsorbate": 0.1, "joining_the_two_in_those_shapes": -1.4}, "rVV10's_term_within_the_whole_eV": -0.42, "bader_charges_e": {"net_on_the_adsorbate's_atoms": 0.01, "at_its_closest_bonds_before_and_after": {"adsorbate F (which had bonds to 1 Si)": [-0.88, -0.89], "surface Hf (which had bonds to 6 O)": [2.69, 2.73]}}, "dipole_of_the_free_adsorbate_debye": 1.78, "shift_of_the_vacuum_level_on_adsorption_eV": -0.88, "other_relaxed_structures": [{"binding": "Its F is bonded to 1 Hf of the surface.", "closest_bonds": ["adsorbate F (which had bonds to 1 Si) to surface Hf (which had bonds to 6 O), 2.26 Å"], "energy_from_the_same_zero_eV": -1.04}], "structure": {"about": "In Å, from the slab's nearest atom, with z along the outward normal.", "cell_ang": [[11.87, 0.0, 0.0], [-4.945, 11.033, 0.0], [0.0, 0.0, 30.0]], "adsorbate": ["Si -0.74 0.76 3.62", "C -2.42 1.43 3.22", "H -2.32 2.32 2.58", "H -2.94 1.77 4.12", "H -3.07 0.67 2.77", "C -0.73 -0.99 4.19", "H -1.11 -1.65 3.41", "H 0.28 -1.32 4.44", "H -1.35 -1.12 5.08", "C 0.26 1.96 4.62", "H 1.28 1.61 4.74", "H -0.17 2.10 5.61", "H 0.28 2.93 4.11", "F 0.08 0.72 2.17"], "nearest_atoms_of_the_slab": ["Hf 0.00 0.00 0.00", "O -4.36 -0.35 0.94", "O -3.76 3.29 0.83", "O -1.69 -3.07 1.40", "O -1.06 4.20 1.39", "Hf -3.17 1.22 0.21", "O 1.96 -0.46 0.76", "O -1.20 1.81 0.03", "O -1.93 -0.52 0.48", "O 1.21 1.55 -0.74", "O 1.91 3.35 0.95", "Hf 3.08 1.45 0.48", "Hf 0.05 3.45 -0.06", "Hf -2.54 5.15 0.48", "Hf -3.21 -2.21 0.48", "O 0.40 -2.00 -0.54"]}}, "orbital_levels_from_the_vacuum_eV": {"about": "A thin slab's edges differ from a thick crystal's, and may be those of either face. An empty level within 1.2 eV of the vacuum is left out.", "r²SCAN+rVV10": {"clean_slab_over_the_whole_zone": {"highest_filled": -6.84, "lowest_empty": -2.36}, "free_adsorbate": {"highest_filled": -7.49}, "clean_slab_on_the_mesh": {"highest_filled": -6.86, "lowest_empty": -2.3}, "with_the_adsorbate_on_the_mesh": {"highest_filled": -5.98, "lowest_empty": -1.43, "shares_of_those_on_the_adsorbate": [0.0, 0.0]}}, "HSE06": {"clean_slab_over_the_whole_zone": {"highest_filled": -7.52, "lowest_empty": -1.91}, "free_adsorbate": {"highest_filled": -8.19}, "with_the_adsorbate_on_the_mesh": {"highest_filled": -6.66, "shares_of_those_on_the_adsorbate": [0.0]}}}, "runs_below": "They are those on the slab with its adsorbate, and any that ran out of memory. The references' had like inputs, and are left out with their warnings. The first steps were stopped after six on purpose, which the DFT code can call a failure.", "run_times": ["relaxations with a learned potential, and not DFT (122 atoms): 34 s on one shared H100.", "search for poses with the learned potential PET-MAD-S 1.6.0 and D3 (122 atoms): 1,142 s on 16 vCPUs (AMD EPYC).", "r²SCAN+rVV10 first steps from several poses in the DFT code, 4 runs (122 atoms): 282 to 944 s each on 8 vCPUs (AMD EPYC, Intel Xeon).", "r²SCAN+rVV10 relaxation, 6 runs (122 atoms): 137 to 1,268 s each on 8 vCPUs (AMD EPYC, Intel Xeon).", "run in the DFT code that needed more memory, 5 runs: 297 to 1,332 s each on 8 vCPUs (AMD EPYC, Intel Xeon).", "r²SCAN+rVV10 single point, 3 runs (122 atoms): 293 to 439 s each on 16 vCPUs (Intel Xeon).", "rev-vdW-DF2 and RPBE single points, 2 runs (122 atoms): 75 to 146 s each on 8 vCPUs (AMD EPYC, Intel Xeon).", "HSE06 single point, 2 runs (122 atoms): 1,155 to 1,198 s each on 8 vCPUs (Intel Xeon).", "ωB97M-V single point, 2 runs (122 atoms): 1,708 to 6,360 s each on 16 vCPUs (AMD EPYC, Intel Xeon)."]}